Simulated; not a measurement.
{"material": "RhO₂ on c-BN(001)", "family": "contacts to nitride semiconductors", "design": {"semiconductor": "c-BN", "face": "(001)", "contact": "RhO2"}, "name": "RhO₂ on c-BN(001)", "semiconductor": "c-BN", "semiconductor_face": "(001)", "contact": "RhO2", "contact_structure": "relaxed from COD 1538934", "contact_space_group": "P4_2/mnm", "spin": "none, so any magnetic order is left out", "terminating_element": null, "segregated_element": null, "method": "Periodic cells of alternating semiconductor and contact, each with two interfaces and its own orientation of the contact, which takes the strain. The learned potential PET-MAD chose each cell's endings and arrangement. Our DFT code then relaxed all but the semiconductor's middle in r²SCAN (PAW, 480 eV). A barrier joins r²SCAN's Fermi level to the bulk's HSE06 band edges through the electrostatic potential in that middle, with spin–orbit coupling in the valence edge. It and the interface energy are means of the cell's two interfaces. The interface energy is against the bulk semiconductor and the strained contact, whose strain energy is the learned potential's, at the chemical potentials given, which are in the middle of any range that is left free, and against the pure element for any added atoms. That with no reservoir has each cell at the potentials that favour it least, of those that the two crystals allow. A relaxation has settled once its forces are under 0.12 eV/Å and the next step promises under 0.03 eV, or once they are under 0.35 eV/Å and two steps have gained under 0.03 eV.", "check_against_measurements": {"summary": "This method failed its comparison with measurements on such contacts. Against published electron barriers of 13 contacts on GaN and AlN, it was 1.16 eV off (root mean square), though studies of n-type and p-type layers differ by more than that among themselves. Within one study, the difference between two contacts was 1.00 eV off, which is worse than the 0.42 eV of predicting none. AlGaN₂, BN, most compounds and interface energies are unchecked. That comparison came before the search was made to favour stoichiometric faces, and a rerun of most of its cases was still worse than predicting none. The calculated gaps of GaN and AlN are 3.15 and 5.61 eV, against a measured 3.43 (Liu et al., MRS Proceedings) and 6.02 (Physical Review B 82, 075208, 2010). So these values are this method's, and aren't known to be a real contact's.", "properties": {}}, "notes": ["every interface is clean and at 0 K; the search lets the outer 3 to 4 Å of each crystal mix, which for a reactive metal can take up most or all of the contact, as that may be only 11 Å thick", "the search is short and can miss the lowest arrangement, and the barriers have no image lowering or band bending", "the k-mesh is shifted to leave out the zone's centre, so states at a band's very edge aren't sampled; a negative barrier means that the Fermi level lies in the band, and its size is rough", "VASP supplied the band edges' small steps from the k-mesh to the true extrema, and the spin–orbit shift", "in choosing the cells, any more or less N than a stoichiometric face has was priced at whichever end of the semiconductor's range of chemical potentials favours it least"], "caution": "Some of these results are doubtful; see the notes after them.", "electron_barrier_eV": 4.32, "hole_barrier_eV": 1.46, "hse06_band_gap_eV": 5.78, "interface_energy_J_per_m2": -2.29, "interface_energy_with_no_reservoir_J_per_m2": 0.21, "values_are": "means over the cells", "cells_without_a_result": 0, "barrier_standard_error_eV": 0.27, "barrier_standard_error_is": "from the 0.27 eV by which such a contact's cells usually scatter", "chemical_potentials_against_the_elements_eV": {"B": -1.32, "N": -1.32, "Rh": -1.43, "O": -0.71}, "cells": [{"contact_face": "(100)", "contact_strains_percent": [0.7, -6.4], "area_angstrom2": 39.2, "formula": "B66N60O36Rh15", "electron_barrier_eV": 4.32, "hole_barrier_eV": 1.46, "interface_energy_J_per_m2": -2.29, "rough_electron_barriers_at_the_semiconductors_upper_and_lower_faces_from_the_field_in_its_middle_eV": [4.48, 4.16], "k_mesh": [6, 4, 1], "largest_force_eV_per_angstrom": 0.205, "relaxation_settled": true, "thickest_mixed_layer_angstrom": 0.0, "contact_atoms": 51, "contact_atoms_over_3.6_angstrom_from_the_semiconductors": 28, "structure_from_the_learned_potential": {"lattice_angstrom": [[5.11, 0.0, 0.0], [0.0, 7.665, 0.0], [0.087, -2.259, 32.392]], "species": ["O", "O", "O", "O", "O", "O", "Rh", "Rh", "Rh", "O", "O", "O", "O", "O", "O", "B", "B", "B", "B", "B", "B", "N", "N", "N", "N", "N", "N", "B", "B", "B", "B", "B", "B", "N", "N", "N", "N", "N", "N", "B", "B", "B", "B", "B", "B", "N", "N", "N", "N", "N", "N", "B", "B", "B", "B", "B", "B", "N", "N", "N", "N", "N", "N", "B", "B", "B", "B", "B", "B", "N", "N", "N", "N", "N", "N", "B", "B", "B", "B", "B", "B", "N", "N", "N", "N", "N", "N", "B", "B", "B", "B", "B", "B", "N", "N", "N", "N", "N", "N", "B", "B", "B", "B", "B", "B", "N", "N", "N", "N", "N", "N", "B", "B", "B", "B", "B", "B", "N", "N", "N", "N", "N", "N", "B", "B", "B", "B", "B", "B", "N", "N", "N", "N", "N", "N", "B", "B", "B", "B", "B", "B", "O", "O", "O", "O", "O", "O", "Rh", "Rh", "Rh", "O", "O", "O", "O", "O", "O", "Rh", "Rh", "Rh", "O", "O", "O", "O", "O", "O", "Rh", "Rh", "Rh", "O", "O", "O", "O", "O", "O", "Rh", "Rh", "Rh"], "cartesian_positions_angstrom": [[1.927, 7.199, -13.092], [3.666, 4.63, -13.021], [0.222, 2.099, -12.991], [2.798, 2.083, -12.25], [4.389, 7.211, -12.215], [1.181, 4.768, -12.117], [1.235, 2.872, -11.531], [4.574, 5.43, -11.503], [2.646, 0.314, -11.492], [5.048, 3.845, -9.878], [2.585, 6.427, -9.873], [2.48, 3.818, -9.83], [0.016, 6.401, -9.802], [0.038, 1.276, -9.767], [2.601, 1.292, -9.745], [3.779, 3.807, -9.067], [1.294, 6.394, -9.05], [1.27, 3.846, -9.021], [3.841, 6.41, -9.013], [3.897, 1.291, -9.001], [1.255, 1.274, -8.986], [3.812, 5.108, -8.136], [1.272, 5.112, -8.126], [1.293, 7.659, -8.097], [3.83, 2.57, -8.102], [1.269, 2.569, -8.099], [3.852, 7.663, -8.09], [5.101, 5.114, -7.226], [2.552, 5.105, -7.221], [2.554, 2.564, -7.209], [5.108, 2.566, -7.204], [2.565, 7.666, -7.203], [0.012, 7.658, -7.2], [2.555, 1.284, -6.308], [2.558, 6.381, -6.313], [5.107, 3.844, -6.314], [2.554, 3.837, -6.311], [5.11, 6.383, -6.31], [-0.001, 1.277, -6.308], [3.834, 1.277, -5.408], [1.276, 1.281, -5.41], [1.278, 3.841, -5.414], [1.279, 6.383, -5.411], [3.832, 3.84, -5.412], [3.835, 6.385, -5.406], [1.277, 0.0, -4.512], [3.831, -0.001, -4.506], [3.83, 2.56, -4.513], [1.277, 2.561, -4.514], [1.28, 5.112, -4.505], [3.831, 5.11, -4.502], [2.554, 0.0, -3.611], [2.554, 2.556, -3.612], [2.556, 5.108, -3.605], [5.11, -0.001, -3.612], [5.11, 2.555, -3.614], [5.112, 5.111, -3.608], [2.555, 1.278, -2.71], [2.555, 3.832, -2.71], [2.555, 6.387, -2.71], [5.11, 1.278, -2.71], [5.11, 3.832, -2.71], [5.11, 6.387, -2.71], [3.832, 6.387, -1.807], [3.832, 1.278, -1.807], [3.832, 3.832, -1.807], [1.278, 6.387, -1.807], [1.278, 1.278, -1.807], [1.278, 3.832, -1.807], [3.832, 7.665, -0.903], [3.832, 2.555, -0.903], [3.832, 5.11, -0.903], [1.278, 7.665, -0.903], [1.278, 2.555, -0.903], [1.278, 5.11, -0.903], [0.0, 5.11, 0.0], [0.0, 0.0, 0.0], [0.0, 2.555, 0.0], [2.555, 5.11, 0.0], [2.555, 0.0, 0.0], [2.555, 2.555, 0.0], [0.0, 6.387, 0.903], [0.0, 1.278, 0.903], [0.0, 3.832, 0.903], [2.555, 6.387, 0.903], [2.555, 1.278, 0.903], [2.555, 3.832, 0.903], [1.278, 3.832, 1.807], [1.278, 6.387, 1.807], [1.278, 1.278, 1.807], [3.832, 3.832, 1.807], [3.832, 6.387, 1.807], [3.832, 1.278, 1.807], [1.278, 5.11, 2.71], [1.278, 7.665, 2.71], [1.278, 2.555, 2.71], [3.832, 5.11, 2.71], [3.832, 7.665, 2.71], [3.832, 2.555, 2.71], [2.555, 2.554, 3.612], [2.556, 5.109, 3.614], [2.556, 0.003, 3.61], [0.001, 2.555, 3.613], [0.0, 5.109, 3.611], [-0.0, -0.001, 3.615], [0.001, 1.278, 4.513], [2.558, 3.83, 4.51], [2.56, 1.278, 4.509], [2.556, 6.391, 4.51], [5.11, 3.833, 4.509], [5.109, 6.383, 4.514], [1.283, 1.279, 5.412], [1.279, 6.387, 5.414], [3.834, 1.279, 5.416], [3.835, 3.829, 5.413], [1.279, 3.827, 5.411], [3.832, 6.388, 5.42], [1.283, 7.666, 6.312], [1.28, 2.555, 6.316], [3.834, 0.002, 6.319], [3.831, 2.559, 6.318], [1.284, 5.104, 6.309], [3.836, 5.102, 6.32], [0.007, 7.665, 7.215], [2.556, 0.001, 7.224], [2.555, 2.553, 7.221], [0.002, 2.558, 7.218], [0.013, 5.104, 7.22], [2.555, 5.109, 7.224], [5.101, 1.283, 8.096], [2.564, 6.383, 8.112], [0.016, 6.377, 8.103], [2.542, 1.285, 8.114], [2.562, 3.828, 8.121], [0.018, 3.836, 8.127], [1.25, 1.303, 8.999], [3.838, 3.826, 9.016], [1.284, 6.37, 9.021], [3.864, 6.42, 9.026], [3.821, 1.231, 9.052], [1.304, 3.828, 9.068], [1.231, 0.009, 9.757], [3.821, 7.646, 9.791], [3.796, 2.555, 9.809], [3.907, 5.102, 9.83], [1.246, 2.548, 9.85], [1.358, 5.121, 9.857], [2.715, 5.621, 11.482], [4.66, 3.094, 11.558], [1.352, 0.542, 11.688], [2.929, 3.722, 12.17], [4.689, 1.248, 12.178], [1.188, 6.378, 12.284], [3.769, 6.337, 13.012], [0.431, 3.822, 13.097], [2.098, 1.267, 13.229], [3.791, 0.543, 13.857], [0.319, 5.656, 13.88], [2.09, 3.125, 13.886], [2.014, 4.969, 14.635], [3.774, 2.397, 14.624], [0.32, 7.495, 14.632], [2.905, 7.506, 15.468], [4.558, 4.937, 15.454], [1.202, 2.416, 15.487], [2.912, 5.661, 16.221], [4.632, 3.105, 16.223], [1.232, 0.551, 16.22], [1.251, 6.374, 16.987], [2.955, 3.807, 16.968], [4.683, 1.268, 16.982], [3.806, 6.376, 17.802], [0.393, 3.812, 17.818], [2.121, 1.262, 17.804], [3.795, 0.557, 18.563], [0.338, 5.657, 18.586], [2.08, 3.116, 18.571]]}, "structure_relaxed_in_r2scan": {"lattice_angstrom": [[5.11, 0.0, 0.0], [0.0, 7.665, 0.0], [0.364, -2.135, 32.289]], "species": ["O", "O", "O", "O", "O", "O", "Rh", "Rh", "Rh", "O", "O", "O", "O", "O", "O", "B", "B", "B", "B", "B", "B", "N", "N", "N", "N", "N", "N", "B", "B", "B", "B", "B", "B", "N", "N", "N", "N", "N", "N", "B", "B", "B", "B", "B", "B", "N", "N", "N", "N", "N", "N", "B", "B", "B", "B", "B", "B", "N", "N", "N", "N", "N", "N", "B", "B", "B", "B", "B", "B", "N", "N", "N", "N", "N", "N", "B", "B", "B", "B", "B", "B", "N", "N", "N", "N", "N", "N", "B", "B", "B", "B", "B", "B", "N", "N", "N", "N", "N", "N", "B", "B", "B", "B", "B", "B", "N", "N", "N", "N", "N", "N", "B", "B", "B", "B", "B", "B", "N", "N", "N", "N", "N", "N", "B", "B", "B", "B", "B", "B", "N", "N", "N", "N", "N", "N", "B", "B", "B", "B", "B", "B", "O", "O", "O", "O", "O", "O", "Rh", "Rh", "Rh", "O", "O", "O", "O", "O", "O", "Rh", "Rh", "Rh", "O", "O", "O", "O", "O", "O", "Rh", "Rh", "Rh", "O", "O", "O", "O", "O", "O", "Rh", "Rh", "Rh"], "cartesian_positions_angstrom": [[1.626, 7.098, -12.992], [3.375, 4.574, -12.935], [-0.172, 2.026, -12.817], [2.355, 1.993, -12.367], [4.174, 7.204, -12.142], [0.939, 4.7, -12.127], [0.912, 2.846, -11.427], [4.349, 5.395, -11.449], [2.418, 0.262, -11.494], [4.99, 3.849, -9.879], [2.574, 6.403, -9.896], [2.442, 3.811, -9.842], [-0.003, 6.388, -9.814], [0.097, 1.292, -9.838], [2.628, 1.293, -9.778], [3.738, 3.798, -9.056], [1.276, 6.377, -9.055], [1.277, 3.846, -8.995], [3.841, 6.41, -9.015], [3.901, 1.29, -9.035], [1.292, 1.276, -8.996], [3.801, 5.106, -8.146], [1.262, 5.113, -8.13], [1.298, 7.654, -8.122], [3.831, 2.556, -8.12], [1.272, 2.562, -8.105], [3.862, 7.669, -8.118], [5.093, 5.109, -7.231], [2.547, 5.112, -7.224], [2.556, 2.557, -7.21], [5.106, 2.562, -7.214], [2.569, 7.662, -7.219], [0.013, 7.656, -7.215], [2.558, 1.276, -6.318], [2.559, 6.383, -6.318], [5.106, 3.839, -6.318], [2.554, 3.839, -6.316], [5.109, 6.379, -6.32], [0.003, 1.277, -6.319], [3.836, 1.277, -5.415], [1.278, 1.278, -5.415], [1.276, 3.834, -5.415], [1.278, 6.387, -5.417], [3.831, 3.835, -5.414], [3.834, 6.386, -5.413], [1.279, 0.0, -4.515], [3.834, -0.0, -4.513], [3.834, 2.556, -4.515], [1.278, 2.556, -4.514], [1.279, 5.11, -4.516], [3.834, 5.11, -4.511], [2.556, -0.0, -3.611], [2.556, 2.555, -3.611], [2.555, 5.11, -3.61], [5.112, -0.0, -3.611], [5.111, 2.555, -3.611], [5.112, 5.11, -3.61], [2.555, 1.278, -2.71], [2.555, 3.832, -2.71], [2.555, 6.387, -2.71], [5.11, 1.278, -2.71], [5.11, 3.832, -2.71], [5.11, 6.387, -2.71], [3.832, 6.387, -1.807], [3.832, 1.278, -1.807], [3.832, 3.832, -1.807], [1.278, 6.387, -1.807], [1.278, 1.278, -1.807], [1.278, 3.832, -1.807], [3.832, 7.665, -0.903], [3.832, 2.555, -0.903], [3.832, 5.11, -0.903], [1.278, 7.665, -0.903], [1.278, 2.555, -0.903], [1.278, 5.11, -0.903], [0.0, 5.11, 0.0], [0.0, 0.0, 0.0], [0.0, 2.555, 0.0], [2.555, 5.11, 0.0], [2.555, 0.0, 0.0], [2.555, 2.555, 0.0], [0.0, 6.387, 0.903], [0.0, 1.278, 0.903], [0.0, 3.832, 0.903], [2.555, 6.387, 0.903], [2.555, 1.278, 0.903], [2.555, 3.832, 0.903], [1.278, 3.832, 1.807], [1.278, 6.387, 1.807], [1.278, 1.278, 1.807], [3.832, 3.832, 1.807], [3.832, 6.387, 1.807], [3.832, 1.278, 1.807], [1.278, 5.11, 2.71], [1.278, 7.665, 2.71], [1.278, 2.555, 2.71], [3.832, 5.11, 2.71], [3.832, 7.665, 2.71], [3.832, 2.555, 2.71], [2.555, 2.552, 3.612], [2.555, 5.109, 3.612], [2.555, -0.0, 3.613], [-0.0, 2.554, 3.613], [-0.0, 5.11, 3.612], [-0.0, -0.003, 3.613], [-0.0, 1.275, 4.513], [2.554, 3.83, 4.511], [2.554, 1.276, 4.516], [2.554, 6.386, 4.513], [5.11, 3.832, 4.512], [5.109, 6.385, 4.517], [1.276, 1.278, 5.417], [1.278, 6.383, 5.417], [3.833, 1.28, 5.417], [3.831, 3.829, 5.414], [1.278, 3.829, 5.416], [3.83, 6.384, 5.418], [1.278, 7.663, 6.313], [1.277, 2.555, 6.321], [3.83, -0.0, 6.316], [3.828, 2.559, 6.321], [1.277, 5.103, 6.316], [3.834, 5.102, 6.318], [0.002, 7.665, 7.212], [2.551, -0.005, 7.221], [2.552, 2.554, 7.227], [-0.004, 2.553, 7.223], [0.004, 5.106, 7.222], [2.554, 5.11, 7.22], [5.094, 1.276, 8.112], [2.559, 6.379, 8.121], [0.012, 6.38, 8.113], [2.536, 1.282, 8.122], [2.553, 3.832, 8.13], [0.012, 3.835, 8.136], [1.245, 1.3, 8.999], [3.829, 3.819, 9.006], [1.28, 6.367, 9.021], [3.86, 6.428, 9.018], [3.812, 1.237, 9.048], [1.301, 3.834, 9.075], [1.228, 0.01, 9.768], [3.813, 7.646, 9.812], [3.789, 2.558, 9.81], [3.91, 5.096, 9.836], [1.241, 2.544, 9.89], [1.349, 5.126, 9.876], [2.779, 5.694, 11.459], [4.707, 3.156, 11.5], [1.383, 0.627, 11.646], [2.988, 3.827, 12.172], [4.727, 1.326, 12.174], [1.286, 6.476, 12.318], [3.874, 6.467, 12.906], [0.499, 3.933, 13.016], [2.179, 1.405, 13.132], [3.813, 0.637, 13.826], [0.343, 5.73, 13.838], [2.114, 3.219, 13.857], [2.01, 5.033, 14.629], [3.757, 2.458, 14.63], [0.302, 7.545, 14.626], [2.879, 7.568, 15.384], [4.548, 4.991, 15.363], [1.178, 2.465, 15.394], [2.944, 5.756, 16.181], [4.661, 3.195, 16.183], [1.244, 0.636, 16.173], [1.321, 6.493, 16.989], [3.034, 3.938, 16.961], [4.764, 1.396, 17.013], [3.89, 6.507, 17.709], [0.462, 3.942, 17.725], [2.188, 1.398, 17.692], [3.797, 0.659, 18.514], [0.364, 5.754, 18.537], [2.112, 3.2, 18.492]]}}], "notes_on_the_results": {"notes": ["a negative interface energy may mean that the two crystals gain by reacting, or may come from where a free chemical potential was put in its range. The barrier is that of the arrangements found, and another search could give a different one", "the search could add or remove atoms at the chemical potentials given, as if from a reservoir, and the interface energy includes what that gained; had the two crystals been their only source, with pure elements left over, the same cells would give 0.21 J/m², or less if those elements reacted in turn"]}, "run_times": ["structure search with the learned potential PET-MAD (177 atoms): 1,135 s on 16 vCPUs (AMD EPYC).", "r²SCAN relaxation in our DFT code (177 atoms): 337 s on 16 vCPUs (AMD EPYC).", "r²SCAN single point in our DFT code (177 atoms): 680 s on 16 vCPUs (AMD EPYC)."]}